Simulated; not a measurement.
{"formula": "Mg4Se3S", "space_group": "Pm-3m", "property": "electric field gradients and quadrupole couplings", "method": {"name": "r²SCAN", "program": "dft", "known_error": "In our tests on 74 crystals, 83 quadrupole couplings of various elements lay typically 10% from the measured ones, and within 25% four times in five, though small ones can be far off."}, "notes": ["The gradients are for atoms at rest. Vzz is the tensor's principal value of largest size. A coupling is the size of eQVzz/h, for the isotope's tabulated quadrupole moment Q (Stone, IAEA, INDC(NDS)-0833, 2021). A site's number counts its element's sites in the structure's order.", "The remaining notes are on the crystal's structure and ground state.", "The gap in r²SCAN is typically 20 to 30% too narrow, by our tests."], "caution": "The crystal's structure or ground state is in some doubt; see the notes after the results.", "structure": {"cell": {"a": 5.41}, "sites": [["Mg", "1a", 0, 0, 0], ["Mg", "3c", 0, 0.5, 0.5], ["Se", "3d", 0.5, 0, 0], ["S", "1b", 0.5, 0.5, 0.5]], "relaxed_in": "r²SCAN", "starting_structure": "a calculated one from the Alexandria database"}, "values": {"sites": {"Mg1": {"Vzz_1e21_V_per_m2": 0.0}, "Mg2": {"Vzz_1e21_V_per_m2": 0.26, "asymmetry": 0.0, "Vzz_axis": "along ⟨100⟩ (towards a neighbouring S)", "isotope": "25Mg", "quadrupole_coupling_size_MHz": 1.25, "highest_NQR_line_MHz": 0.374}, "Se": {"Vzz_1e21_V_per_m2": -0.28, "asymmetry": 0.0}, "S": {"Vzz_1e21_V_per_m2": 0.0}}}, "ground_state": {"method": "r²SCAN", "program": "dft", "energy_above_hull_meV_per_atom": 24, "magnetic_order": "none"}, "notes_on_the_results": {"notes": ["The remaining notes are on the crystal's structure and ground state.", "Another structure of this formula, one from Alexandria in space group Pmn2_1, lies 16 meV per atom below the crystal."]}, "run_times": {"this_property": ["r²SCAN single point with electric field gradients (8 atoms, 256 k-points): 4 s on 4 vCPUs (AMD EPYC)."]}}